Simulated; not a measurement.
{"material": "amorphous SiO₂/largely crystalline HfO₂ with an oxide layer of Ga, at 10.9×10¹⁴ cations/cm²", "family": "thinner and thicker dipole layers between amorphous silica and largely crystalline hafnia", "design": {"dopant": "Ga", "codopant": null, "share": 50, "cations": 12}, "added_cations_1e14_per_cm2": {"Ga": 10.88}, "method": "Learned potentials made this structure. NEP89 quenched the two films, and PET-MAD relaxed them, and then, with every mass set to 25 u, melted the middle of the stack at 5000 K, held it at 3200 K for 4.5 ps, cooled it to 1400 K in 9 ps and then to 100 K, and relaxed it. r²SCAN at 500 eV (PAW, Γ point, dipole correction) then relaxed it for up to 12 steps, towards 0.12 eV/Å. Atoms tagged 0 stayed where the potentials put them, and those tagged 2 moved as one body. The undoped stacks' and crystalline oxides' values were calculated beforehand in the DFT code, with the same PAW files. A threshold shift is the vacuum step of a blank, which is the same stack with a layer of HfO₂, less this stack's. The blank's layer has as many cations as this one. What HSE06 adds to the blank is taken from a blank with eight. No cell was tested for whether bonds still join the silica to the hafnia.", "check_against_measurements": "At this dose the method failed its check. With La, Al and Y, mean shifts from the blank were 0.37 V off, where predicting no shift gives 0.29, though the three came out in the measured order. From the stack with no layer, which wasn't the check's zero, they were 0.20 V off. The measured values were interpolated or scaled from other doses, and the other elements and quantities are unchecked at this one. No measured shift was compared for Ga.", "limits": "There is no silicon channel, gate metal or fixed charge, and the layer was put at the interface by hand. The potentials have no explicit long-range electrostatics. PET-MAD's energies favour large dipoles more than r²SCAN's do, so it probably exaggerates differences between layers. The slab's free faces can set its gap. The melt's height is fixed by an assumed volume for each oxide, which the added thickness mostly repeats.", "note": "This is one small glass. Its step scatters from glass to glass by 0.6 to 1.2 V, depending on the layer, so only the mean of many is a prediction. A state's shares are as the DFT code divides it among the atoms, and another division would give other shares.", "zero_of_the_shifts": "The blank only adds HfO₂ to HfO₂, which should shift nothing, yet its vacuum step lies 0.41 ± 0.05 V from that of the stack with no layer, for an unknown cause. So the zero of these shifts is unsure by about that much, and those from the blank were mostly more negative than the measured ones.", "threshold_shift_of_all_cells_V": {"mean": 0.132, "standard_error": 0.076, "cells": 128, "mean_from_the_stack_with_no_layer": 0.542}, "r2SCAN": {"vacuum_step_hafnia_less_silica_eV": -2.596, "slab_gap_eV": 3.033, "highest_filled_state_shares": {"O": 0.94, "Si": 0.04, "Hf": 0.0, "Ga": 0.02}, "lowest_empty_state_shares": {"O": 0.59, "Si": 0.03, "Hf": 0.09, "Ga": 0.3}, "threshold_shift_V": 0.723, "largest_force_left_eV_per_angstrom": 1.019, "dopants": {"Ga": {"effective_coordination_number": 3.93, "oxygen_bond_angstrom": 1.854, "share_of_its_oxygens_on_Si": 0.41, "share_of_its_oxygens_on_Hf": 0.54}}, "Si_O_Si_bridges": 39, "oxygens_on_one_Si": 18, "O_O_bonds": 0}, "structure_from_the_learned_potentials": {"cell_angstrom": [10.5, 10.5, 30.0], "elements": "O O O O Si O O Si O Si O Si O O O O O Si Si O O Si Si Si O Si O O O Si O O O Si Si O O O Si O Si O O Si O Si O O Si O O O O O Si O O O O O O Si O Si Si O O O Si O O Si O O Hf O O O O O Hf O Hf Hf O O O Hf Hf O Hf Hf O O Hf Hf O O O O O O O O O Hf O O Hf Hf O O O O O O O Hf O O O Hf Hf Hf O Hf Hf O O O Hf O O O Hf O O O Hf O Hf O Hf O O O Ga Ga Ga O O O Ga Ga O Ga O O O O Ga Ga Ga O O O O O Ga Ga Ga O O O", "tags": "111010101100111010101010011111110101000001110000000000011001110011110001112212122212112122222111111122121221212212112121112111222212211221112122111111111111111111111111111111", "positions_angstrom": [[5.292, 5.097, 12.667], [7.486, 8.06, 10.028], [2.796, 8.943, 12.838], [5.884, 2.443, 5.772], [4.022, 1.704, 13.712], [0.564, 1.267, 5.687], [10.362, 3.854, 14.672], [8.22, 1.629, 8.572], [9.073, 6.187, 9.548], [5.987, 4.944, 11.136], [4.979, 0.571, 7.537], [3.121, 4.092, 7.955], [9.017, 1.398, 14.702], [2.961, 8.443, 10.084], [3.061, 6.502, 11.864], [8.508, 2.124, 5.532], [2.466, 9.08, 15.53], [9.2, 8.319, 6.149], [2.548, 7.584, 8.731], [8.0, 7.351, 5.543], [5.612, 0.98, 10.074], [5.835, 0.018, 8.79], [2.105, 9.769, 14.079], [1.862, 1.843, 9.049], [3.276, 1.653, 5.903], [5.884, 7.915, 10.264], [8.524, 1.821, 10.14], [3.368, 4.702, 9.424], [9.972, 5.601, 12.102], [3.423, 8.091, 11.624], [9.96, 3.952, 10.136], [1.53, 6.466, 9.318], [7.012, 6.582, 7.82], [9.113, 5.194, 10.791], [3.934, 6.487, 6.442], [5.63, 6.279, 10.268], [9.583, 1.3, 7.769], [5.411, 6.386, 5.747], [4.66, 1.943, 6.722], [0.157, 7.94, 5.5], [6.974, 6.236, 6.219], [5.409, 1.166, 14.321], [3.216, 1.928, 9.896], [9.911, 2.432, 10.713], [1.915, 0.639, 7.958], [9.534, 1.0, 6.165], [1.792, 3.168, 8.087], [2.84, 7.321, 5.582], [8.152, 7.243, 8.78], [7.395, 0.229, 8.384], [2.162, 9.77, 5.697], [4.149, 7.168, 7.883], [7.429, 4.682, 5.901], [3.195, 5.057, 6.667], [1.643, 8.293, 6.08], [5.06, 8.327, 11.63], [5.406, 3.55, 10.586], [9.048, 9.944, 5.898], [7.467, 2.858, 7.814], [7.59, 4.828, 11.262], [4.258, 1.843, 12.154], [8.979, 2.944, 14.895], [4.41, 3.12, 7.811], [1.981, 0.748, 6.312], [4.629, 2.122, 10.627], [0.67, 1.636, 10.099], [5.418, 9.005, 9.135], [3.661, 3.224, 14.255], [7.337, 3.072, 6.206], [9.196, 7.953, 7.752], [1.437, 8.235, 7.676], [5.839, 8.763, 17.513], [5.814, 2.06, 19.448], [0.539, 8.627, 20.893], [2.272, 0.544, 24.072], [0.519, 6.942, 24.496], [9.629, 3.39, 18.796], [2.275, 9.79, 22.488], [7.754, 0.788, 20.38], [5.772, 9.798, 22.484], [9.271, 0.545, 24.07], [5.772, 7.27, 22.685], [9.374, 9.986, 20.216], [5.772, 0.547, 24.069], [5.578, 4.83, 15.963], [0.75, 5.307, 18.644], [5.772, 2.021, 22.679], [7.842, 2.144, 18.611], [7.523, 8.384, 22.968], [7.522, 4.502, 24.441], [5.772, 5.797, 24.073], [0.523, 3.13, 22.97], [4.023, 4.501, 24.445], [0.476, 3.262, 20.903], [0.575, 7.128, 19.53], [0.087, 4.444, 17.006], [7.127, 1.307, 17.054], [2.762, 6.284, 19.874], [7.042, 4.151, 18.202], [3.639, 5.788, 14.698], [0.522, 4.5, 24.441], [9.272, 7.266, 22.675], [2.858, 0.188, 18.331], [7.525, 6.944, 24.495], [7.503, 8.724, 20.743], [7.523, 3.134, 22.967], [2.272, 7.263, 22.682], [9.534, 0.871, 18.669], [4.021, 8.382, 22.972], [9.413, 4.619, 20.441], [7.522, 9.752, 24.443], [0.52, 9.749, 24.439], [7.577, 3.64, 20.732], [2.272, 2.013, 22.68], [3.903, 0.762, 20.544], [4.086, 8.664, 20.742], [4.02, 6.943, 24.5], [5.731, 4.193, 19.894], [9.273, 2.016, 22.681], [0.702, 0.535, 20.484], [3.948, 3.523, 20.775], [2.13, 4.483, 20.332], [4.021, 3.133, 22.97], [7.501, 4.882, 16.339], [8.818, 8.939, 15.721], [2.364, 9.882, 20.296], [2.272, 5.793, 24.074], [5.771, 4.548, 22.486], [4.021, 1.693, 24.496], [4.023, 9.751, 24.445], [3.805, 1.993, 18.807], [7.521, 1.694, 24.494], [9.27, 9.793, 22.485], [4.275, 1.953, 16.779], [5.862, 0.086, 20.528], [9.273, 4.543, 22.484], [0.522, 1.691, 24.499], [1.962, 8.426, 18.728], [3.794, 3.946, 16.236], [9.253, 6.054, 16.732], [9.272, 5.796, 24.068], [1.954, 2.807, 18.923], [0.523, 8.379, 22.967], [2.274, 4.542, 22.489], [7.09, 7.711, 17.794], [6.884, 6.819, 14.967], [9.332, 10.201, 14.19], [8.954, 7.886, 17.135], [5.454, 5.893, 14.379], [5.838, 9.83, 18.704], [5.922, 9.436, 16.038], [0.526, 5.813, 21.044], [7.303, 7.262, 19.677], [7.235, 8.601, 14.73], [5.728, 6.292, 19.805], [2.169, 5.382, 10.583], [8.845, 6.333, 19.645], [1.95, 4.248, 12.119], [7.843, 9.546, 13.373], [7.704, 3.904, 14.574], [3.356, 4.905, 13.116], [4.16, 7.302, 19.497], [2.78, 9.182, 17.257], [2.76, 0.761, 14.077], [9.679, 8.536, 18.681], [1.898, 4.304, 16.394], [8.925, 3.272, 16.554], [4.246, 4.058, 18.324], [0.362, 2.004, 19.41], [5.733, 0.956, 16.035], [0.226, 4.121, 12.875], [9.973, 2.544, 12.311], [4.383, 8.0, 17.702], [0.534, 9.824, 13.848]]}, "structure_after_r2SCAN": {"cell_angstrom": [10.5, 10.5, 30.0], "elements": "O O O O Si O O Si O Si O Si O O O O O Si Si O O Si Si Si O Si O O O Si O O O Si Si O O O Si O Si O O Si O Si O O Si O O O O O Si O O O O O O Si O Si Si O O O Si O O Si O O Hf O O O O O Hf O Hf Hf O O O Hf Hf O Hf Hf O O Hf Hf O O O O O O O O O Hf O O Hf Hf O O O O O O O Hf O O O Hf Hf Hf O Hf Hf O O O Hf O O O Hf O O O Hf O Hf O Hf O O O Ga Ga Ga O O O Ga Ga O Ga O O O O Ga Ga Ga O O O O O Ga Ga Ga O O O", "tags": "111010101100111010101010011111110101000001110000000000011001110011110001112212122212112122222111111122121221212212112121112111222212211221112122111111111111111111111111111111", "positions_angstrom": [[5.458, 5.243, 12.698], [7.526, 8.058, 10.046], [2.94, 9.038, 12.813], [5.884, 2.443, 5.772], [4.515, 1.722, 13.711], [0.564, 1.267, 5.687], [10.663, 3.953, 14.56], [8.22, 1.629, 8.572], [9.084, 6.176, 9.519], [6.064, 4.955, 11.154], [4.979, 0.571, 7.537], [3.121, 4.092, 7.955], [9.175, 1.534, 14.692], [3.024, 8.453, 10.085], [3.166, 6.551, 11.916], [8.508, 2.124, 5.532], [2.626, 8.988, 15.502], [9.2, 8.319, 6.149], [2.573, 7.599, 8.722], [8.0, 7.351, 5.543], [5.623, 1.011, 10.051], [5.835, 0.018, 8.79], [2.502, 9.897, 14.133], [1.862, 1.843, 9.049], [3.276, 1.653, 5.903], [5.926, 7.902, 10.239], [8.517, 1.833, 10.145], [3.421, 4.728, 9.398], [10.056, 5.589, 12.038], [3.518, 8.133, 11.617], [10.0, 3.927, 10.094], [1.577, 6.498, 9.368], [7.012, 6.582, 7.82], [9.174, 5.179, 10.74], [3.934, 6.487, 6.442], [5.684, 6.264, 10.257], [9.583, 1.3, 7.769], [5.411, 6.386, 5.747], [4.66, 1.943, 6.722], [0.157, 7.94, 5.5], [6.974, 6.236, 6.219], [6.057, 1.435, 14.098], [3.197, 1.961, 9.937], [9.925, 2.415, 10.681], [1.915, 0.639, 7.958], [9.534, 1.0, 6.165], [1.792, 3.168, 8.087], [2.84, 7.321, 5.582], [8.152, 7.243, 8.78], [7.395, 0.229, 8.384], [2.162, 9.77, 5.697], [4.149, 7.168, 7.883], [7.429, 4.682, 5.901], [3.195, 5.057, 6.667], [1.643, 8.293, 6.08], [5.157, 8.338, 11.621], [5.338, 3.564, 10.769], [9.048, 9.944, 5.898], [7.467, 2.858, 7.814], [7.66, 4.777, 11.226], [4.272, 1.634, 12.152], [9.253, 3.083, 14.859], [4.41, 3.12, 7.811], [1.981, 0.748, 6.312], [4.618, 2.099, 10.66], [0.664, 1.595, 10.081], [5.451, 8.998, 9.125], [4.103, 3.252, 14.183], [7.337, 3.072, 6.206], [9.196, 7.953, 7.752], [1.437, 8.235, 7.676], [6.4, 8.931, 17.309], [6.435, 2.192, 19.323], [1.114, 8.696, 20.732], [2.913, 0.644, 23.919], [1.161, 7.043, 24.344], [10.498, 3.766, 18.531], [2.916, 9.891, 22.335], [8.373, 0.875, 20.206], [6.414, 9.898, 22.332], [9.912, 0.646, 23.917], [6.414, 7.372, 22.532], [10.002, 10.107, 20.036], [6.413, 0.648, 23.916], [5.922, 5.147, 15.975], [1.48, 6.133, 17.591], [6.413, 2.122, 22.526], [8.443, 2.339, 18.41], [8.164, 8.485, 22.815], [8.164, 4.603, 24.289], [6.413, 5.898, 23.92], [1.165, 3.231, 22.817], [4.664, 4.602, 24.292], [1.042, 3.309, 20.774], [1.166, 7.261, 19.178], [0.605, 4.614, 16.666], [7.656, 1.39, 17.008], [3.468, 6.273, 19.656], [7.581, 4.323, 18.124], [3.825, 5.739, 14.743], [1.163, 4.601, 24.289], [9.914, 7.366, 22.523], [3.471, 0.287, 18.132], [8.166, 7.045, 24.342], [8.142, 8.815, 20.582], [8.164, 3.235, 22.815], [2.913, 7.364, 22.529], [10.153, 1.143, 18.538], [4.662, 8.483, 22.819], [9.968, 4.698, 20.268], [8.164, 9.853, 24.29], [1.162, 9.85, 24.286], [8.199, 3.683, 20.58], [2.913, 2.114, 22.528], [4.53, 0.847, 20.38], [4.726, 8.742, 20.598], [4.661, 7.044, 24.347], [6.32, 4.319, 19.79], [9.914, 2.117, 22.528], [1.327, 0.619, 20.284], [4.623, 3.6, 20.726], [2.878, 4.517, 20.19], [4.663, 3.234, 22.817], [7.873, 5.119, 16.247], [9.27, 9.116, 15.466], [2.995, 9.988, 20.151], [2.913, 5.894, 23.921], [6.413, 4.65, 22.334], [4.663, 1.794, 24.343], [4.665, 9.852, 24.292], [4.475, 2.038, 18.615], [8.162, 1.795, 24.341], [9.911, 9.894, 22.332], [4.969, 2.129, 16.619], [6.5, 0.18, 20.372], [9.914, 4.644, 22.331], [1.163, 1.792, 24.347], [2.66, 8.547, 18.671], [4.191, 4.023, 16.156], [9.561, 6.245, 16.401], [9.913, 5.897, 23.915], [2.659, 2.888, 18.899], [1.164, 8.48, 22.814], [2.916, 4.643, 22.336], [7.65, 7.878, 17.597], [7.12, 7.068, 14.745], [9.76, 10.448, 14.063], [9.506, 8.046, 16.857], [5.638, 6.106, 14.376], [6.403, 9.947, 18.546], [6.45, 9.646, 15.855], [1.201, 5.749, 20.487], [7.921, 7.392, 19.455], [7.699, 8.755, 14.44], [6.355, 6.421, 19.641], [2.315, 5.448, 10.598], [9.447, 6.439, 19.488], [2.151, 4.263, 12.117], [8.378, 9.714, 13.116], [8.001, 4.064, 14.533], [3.576, 4.894, 13.113], [4.768, 7.419, 19.296], [3.328, 9.253, 17.094], [3.563, 0.606, 14.414], [10.25, 8.71, 18.43], [2.285, 3.653, 16.362], [9.287, 3.454, 16.497], [4.743, 4.148, 18.272], [1.029, 2.157, 19.242], [6.396, 1.121, 15.8], [0.401, 4.124, 12.724], [10.071, 2.55, 12.282], [4.966, 8.127, 17.488], [1.03, 10.459, 13.908]]}, "run_times": ["melt and quench of 2 cells with the learned potential PET-MAD, 64 runs (174 atoms): 2,351 to 6,699 s each on 4 vCPUs (AMD EPYC, Intel Xeon).", "r²SCAN relaxation, 128 runs (174 atoms): 99 to 1,350 s each on 16 vCPUs (AMD EPYC, Intel Xeon).", "HSE06 single point, 4 runs (174 atoms): 418 to 975 s each on 16 vCPUs (AMD EPYC, Intel Xeon)."]}